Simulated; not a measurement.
{"series": "Core levels of the products of the adsorption of chlorinating gases on bare In₀.₅Ga₀.₅As(110)", "what_changes": "the gas", "about": "These values are gathered from the members' own records, and the series may have further members that aren't given here. A pair of members is compared in the methods that have both. The methods disagree on it if two put it in opposite orders, each by more than any stated margin, and it's otherwise too close to tell if one is within that margin. Signs are counted likewise. A percentage is null where the mean size is within the margin. Agreement between methods doesn't show that they're right.", "quantities": [{"quantity": "Cl 2p3/2 binding energy from the clean face's vacuum level, in eV", "methods_and_checks": ["Plane-wave PAW DFT in VASP 6.6.1, as the difference of total energies with and without a core hole, corrected on a surface for the hole's periodic images. Each functional takes the same structure, which r²SCAN+rVV10 in our DFT code relaxed, mostly from a learned potential's proposal. Each element's binding energies are tied to one measured line, so the functionals' agreement on their size shows little, and it's their changes between members that test them. The runs have a frozen core, and on our test molecules r²SCAN's 2p shifts of Al, Si, P and S were on average 6 to 7% larger than all-electron PySCF's, by up to 0.6 eV, and some metals' were off by as large a share or more. A small shift whose initial- and final-state parts nearly cancel can be off by a larger one. A member with unlike atoms of an element gives the sort that its note names. Unless the quantity names an element, that atom can be of another element from one member to the next, as the one that binds comes first. Outside metals each face has its own zero, its vacuum level, so a change of binding energy between faces includes that of their potentials, and spectra wouldn't show it as it stands. Members can differ in their site and coverage, and their own records have the known errors."], "members": [{"member": "HCl", "note": "2p3/2 of Cl, bonded to In of the surface; its sort is unchecked against measurements", "r²SCAN": 202.35, "HSE06": 202.3, "PBEsol": 202.39}, {"member": "Cl2", "note": "2p3/2 of Cl, bonded to As of the surface; its sort is unchecked against measurements", "r²SCAN": 203.55, "HSE06": 203.54, "PBEsol": 203.47}], "agreement": {"margin": 0.1, "all methods": {"on_each_member's_sign": {"agree": 2, "disagree": 0}, "on_each_pair's_order": {"agree": 1, "disagree": 0}}, "HSE06 against r²SCAN": {"on_each_member's_sign": {"agree": 2, "disagree": 0}, "on_each_pair's_order": {"agree": 1, "disagree": 0}, "mean_difference": -0.03, "mean_absolute_difference_as_percent_of_the_mean_size": 0.0, "mean_absolute_difference_in_changes_between_members_as_percent_of_their_mean_size": 3.3}, "PBEsol against r²SCAN": {"on_each_member's_sign": {"agree": 2, "disagree": 0}, "on_each_pair's_order": {"agree": 1, "disagree": 0}, "mean_difference": -0.02, "mean_absolute_difference_as_percent_of_the_mean_size": 0.0, "mean_absolute_difference_in_changes_between_members_as_percent_of_their_mean_size": 10.0}}}, {"quantity": "shift of the named atom's line from the free molecule's, in eV", "methods_and_checks": ["Plane-wave PAW DFT in VASP 6.6.1, as the difference of total energies with and without a core hole, corrected on a surface for the hole's periodic images. Each functional takes the same structure, which r²SCAN+rVV10 in our DFT code relaxed, mostly from a learned potential's proposal. Each element's binding energies are tied to one measured line, so the functionals' agreement on their size shows little, and it's their changes between members that test them. The runs have a frozen core, and on our test molecules r²SCAN's 2p shifts of Al, Si, P and S were on average 6 to 7% larger than all-electron PySCF's, by up to 0.6 eV, and some metals' were off by as large a share or more. A small shift whose initial- and final-state parts nearly cancel can be off by a larger one. A member with unlike atoms of an element gives the sort that its note names. Unless the quantity names an element, that atom can be of another element from one member to the next, as the one that binds comes first. Outside metals each face has its own zero, its vacuum level, so a change of binding energy between faces includes that of their potentials, and spectra wouldn't show it as it stands. Members can differ in their site and coverage, and their own records have the known errors."], "members": [{"member": "HCl", "note": "2p3/2 of Cl, bonded to In of the surface; counted from free HCl's Cl bonded to H; its sort is unchecked against measurements", "r²SCAN": -5.04, "HSE06": -5.09, "PBEsol": -5.0}, {"member": "Cl2", "note": "2p3/2 of Cl, bonded to As of the surface; counted from free Cl2's Cl bonded to Cl; its sort is unchecked against measurements", "r²SCAN": -4.37, "HSE06": -4.35, "PBEsol": -4.43}], "agreement": {"margin": 0.1, "all methods": {"on_each_member's_sign": {"agree": 2, "disagree": 0}, "on_each_pair's_order": {"agree": 1, "disagree": 0}}, "HSE06 against r²SCAN": {"on_each_member's_sign": {"agree": 2, "disagree": 0}, "on_each_pair's_order": {"agree": 1, "disagree": 0}, "mean_difference": -0.015, "mean_absolute_difference_as_percent_of_the_mean_size": 0.7, "mean_absolute_difference_in_changes_between_members_as_percent_of_their_mean_size": 10.4}, "PBEsol against r²SCAN": {"on_each_member's_sign": {"agree": 2, "disagree": 0}, "on_each_pair's_order": {"agree": 1, "disagree": 0}, "mean_difference": -0.01, "mean_absolute_difference_as_percent_of_the_mean_size": 1.1, "mean_absolute_difference_in_changes_between_members_as_percent_of_their_mean_size": 14.9}}}, {"quantity": "shift from the substrate's own line, of a surface atom that the species has changed, in eV", "methods_and_checks": ["Plane-wave PAW DFT in VASP 6.6.1, as the difference of total energies with and without a core hole, corrected on a surface for the hole's periodic images. Each functional takes the same structure, which r²SCAN+rVV10 in our DFT code relaxed, mostly from a learned potential's proposal. Each element's binding energies are tied to one measured line, so the functionals' agreement on their size shows little, and it's their changes between members that test them. The runs have a frozen core, and on our test molecules r²SCAN's 2p shifts of Al, Si, P and S were on average 6 to 7% larger than all-electron PySCF's, by up to 0.6 eV, and some metals' were off by as large a share or more. A small shift whose initial- and final-state parts nearly cancel can be off by a larger one. A member with unlike atoms of an element gives the sort that its note names. Unless the quantity names an element, that atom can be of another element from one member to the next, as the one that binds comes first. Outside metals each face has its own zero, its vacuum level, so a change of binding energy between faces includes that of their potentials, and spectra wouldn't show it as it stands. Members can differ in their site and coverage, and their own records have the known errors."], "members": [{"member": "HCl", "note": "3d5/2 of surface In bonded to 3 As, and to Cl of the species; its sort is unchecked against measurements", "r²SCAN": -0.2, "HSE06": -0.18, "PBEsol": -0.18}, {"member": "Cl2", "note": "3d5/2 of surface As bonded to 2 Ga and In, and to Cl of the species; its sort is unchecked against measurements", "r²SCAN": 1.22, "HSE06": 1.27, "PBEsol": 1.08}], "agreement": {"margin": 0.1, "all methods": {"on_each_member's_sign": {"agree": 2, "disagree": 0}, "on_each_pair's_order": {"agree": 1, "disagree": 0}}, "HSE06 against r²SCAN": {"on_each_member's_sign": {"agree": 2, "disagree": 0}, "on_each_pair's_order": {"agree": 1, "disagree": 0}, "mean_difference": 0.035, "mean_absolute_difference_as_percent_of_the_mean_size": 4.9, "mean_absolute_difference_in_changes_between_members_as_percent_of_their_mean_size": 2.1}, "PBEsol against r²SCAN": {"on_each_member's_sign": {"agree": 2, "disagree": 0}, "on_each_pair's_order": {"agree": 1, "disagree": 0}, "mean_difference": -0.06, "mean_absolute_difference_as_percent_of_the_mean_size": 11.3, "mean_absolute_difference_in_changes_between_members_as_percent_of_their_mean_size": 11.3}}}]}